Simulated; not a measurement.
{"formula": "Mg2Pt4Si3", "space_group": "Cmce", "property": "optical response and colour of a metal", "method": {"name": "r²SCAN", "program": "dft", "known_error": "In our tests on 21 metals, its reflectance near 633 nm missed the measured one by 4 percentage points in the median, but by 19 to 28 in copper, TiN and AuAl₂, and in an earlier test by 38 in VN."}, "notes": ["The spectrum is that of independent particles, without local fields or spin–orbit coupling. The free electrons' damping isn't calculated, but taken as 0.1 eV. The transitions between bands are smeared by 0.1 eV, and their lifetimes, which would smooth peaks and dips, are left out.", "A reflectance is a flat surface's at normal incidence, and the colour is that of its mirror reflection in daylight. They and ε are means over polarisations. The film is free-standing and has that mean ε, and the sunlight is AM1.5G. The sphere is far smaller than the wavelength, and a value for a range is a mean over photon energy.", "The lowest plasmon is taken as the first energy at which ε₁ rises through zero with an ε₂ under 2, or under 5 if that zero is sharp. The strongest peak of energy loss can lie far higher. Over 8 eV ε₁ often grazes zero, so the plasmon can be many eV wide, and another zero could have counted. Its energy hasn't been tested against measurement."], "values": {"unscreened_plasma_energy_of_free_electrons_eV": 4.75, "least_unscreened_plasma_energy_over_polarisations_eV": 4.18, "polarisation_of_plasmon_and_onset": "along b", "lowest_plasmon_eV": 19.85, "interband_onset_eV": null, "reflectance_percent": {"450 nm": 44, "550 nm": 53, "633 nm": 61, "650 nm": 61}, "permittivity_at_633_nm": {"ε1": -6.3, "ε2": 15}, "interband_ε2": {"0.5 eV": 79, "0.75 eV": 50, "1 eV": 34, "1.25 eV": 23, "1.5 eV": 19, "2 eV": 14, "3 eV": 12, "5 eV": 6.5}, "plasmonic_quality_−ε1/ε2_at_633_nm": 0.43, "colour_CIELAB": {"L*": 78, "a*": 3, "b*": 10, "C*": 11}, "sunlight_absorbed_by_an_opaque_piece_percent": 37, "daylight_through_a_10_nm_film_percent": 34, "width_of_hyperbolic_range_eV": 0.0, "absorption_of_a_small_sphere_in_water_um2_per_um3": {"400 to 700 nm": 21, "700 to 1350 nm": 5.2}, "mean_interband_ε2_from_800_to_2500_nm": 37}, "structure": {"cell": {"a": 5.481, "b": 14.755, "c": 6.943}, "sites": [["Mg", "8f", 0, 0.0918, 0.3967], ["Pt", "8e", 0.25, 0.4325, 0.25], ["Pt", "8f", 0, 0.1781, 0.0351], ["Si", "4a", 0, 0, 0], ["Si", "8e", 0.25, 0.2645, 0.25]], "relaxed_in": "r²SCAN", "starting_structure": "a calculated one from the Alexandria database"}, "ground_state": {"method": "r²SCAN", "program": "dft", "energy_above_hull_meV_per_atom": 42, "magnetic_order": "none"}, "notes_on_the_results": {"notes": ["The free electrons' plasma energy is 4.75 eV (4.2 along a, 5.5 along b and 4.4 along c). The plasmon is given for light polarised along b, where the crystal conducts best. That polarisation's ε₁ first rises through zero at 2.78 eV, but with an ε₂ of 5.7 that is too damped to count as a plasmon. The lowest zero that is sharp, or has little loss, is the plasmon at 19.85 eV.", "For light polarised along b, the ε₂ of the transitions between bands is already over 1 at 0.3 eV, the lowest energy that is looked at, so no onset is given. A clear window, in which it stays under 1 just above the plasmon, is looked for only where the plasmon lies under 5 eV.", "At 633 nm, by axis, ε is −1.2 + 16i along a, −12 + 9.8i along b and −6.1 + 19i along c. Depending on the polarisation, it reflects 51% along a, 72% along b and 60% along c, a contrast of 20 points by the unrounded values.", "The absorption of a small sphere of it in water has no strong, clear peak between 0.5 and 5 eV, but rises to 73 μm² per μm³ by 5 eV. The sphere's plasmon needs ε₁ near −3.5 and a small ε₂.", "From 2.10 eV to 4.18 eV, ε₁ is negative for one polarisation and positive for another, and that is the widest of several such stretches. But to count as hyperbolic it has to be larger in size than ε₂ in both, and no such range is 0.05 eV wide. Within that stretch it comes nearest at 3.16 eV, where ε is −1.1 + 13i along a, 3.5 + 6.9i along b and −3.1 + 12i along c."]}, "run_times": {"this_property": ["r²SCAN single point with independent-particle optics (18 atoms, 216 k-points, 108-point k-mesh for the optics, 231 bands, k·p interpolation between the k-points): 42 s on 16 vCPUs (AMD EPYC)."]}}